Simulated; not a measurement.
{"formula": "C12H11ClO", "space_group": "Cc", "property": "band gap", "method": {"name": "HSE06, without phonons or spin–orbit coupling, but for the values that name the coupling", "program": "dft", "known_error": ""}, "structure": {"cell": {"a": 8.35, "b": 19.537, "c": 6.789, "beta": 123.1}, "sites": [["C", "4a", 0, 0.0045, 0], ["C", "4a", 0.0013, 0.0751, 0.0009], ["C", "4a", 0.0541, 0.1136, 0.5341], ["C", "4a", 0.1495, 0.1784, 0.6001], ["C", "4a", 0.1589, 0.0465, 0.5987], ["C", "4a", 0.1527, 0.4944, 0.2827], ["C", "4a", 0.1584, 0.4234, 0.286], ["C", "4a", 0.205, 0.3451, 0.8142], ["C", "4a", 0.3241, 0.4697, 0.8892], ["C", "4a", 0.331, 0.3871, 0.3935], ["C", "4a", 0.3313, 0.3106, 0.3939], ["C", "4a", 0.3602, 0.3967, 0.9113], ["H", "4a", 0.0178, 0.4784, 0.701], ["H", "4a", 0.0564, 0.2242, 0.5338], ["H", "4a", 0.0272, 0.3939, 0.2078], ["H", "4a", 0.104, 0.3531, 0.6251], ["H", "4a", 0.1234, 0.3513, 0.8959], ["H", "4a", 0.2431, 0.0417, 0.5198], ["H", "4a", 0.1855, 0.2909, 0.2933], ["H", "4a", 0.2611, 0.0414, 0.7889], ["H", "4a", 0.2591, 0.293, 0.8429], ["H", "4a", 0.4091, 0.2903, 0.3191], ["H", "4a", 0.4018, 0.2901, 0.5725], ["O", "4a", 0.3245, 0.1852, 0.7237], ["Cl", "4a", 0.2198, 0.118, 0.1399]], "relaxed_in": "r²SCAN+rVV10", "starting_structure": "a measured one from the Crystallography Open Database"}, "values": {"band_gap_eV": 2.89, "gap_type": "direct", "valence_top_at": "Γ", "conduction_bottom_at": "Γ", "least_direct_gap_eV": 2.89, "band_gap_with_spin_orbit_eV": 2.89}, "ground_state": {"method": "r²SCAN+rVV10", "program": "dft", "energy_above_hull_meV_per_atom": 169, "band_gap_eV": 2.24, "magnetic_order": "none"}, "notes_on_the_results": {"notes": ["Spin–orbit coupling doesn't change the gap in r²SCAN on this structure, and so is taken not to change HSE06's.", "The remaining notes are on the crystal's structure and ground state.", "Its volume ends 8% smaller than in the measured structure from which it began. The calculation leaves out thermal and zero-point expansion."]}, "run_times": {"this_property": ["HSE06 single point with band energies (50 atoms, 20 k-points, bands at 3 k-points): 48 s on 16 vCPUs (AMD EPYC).", "r²SCAN single point (50 atoms, 20 k-points): 17 s on 4 vCPUs (AMD EPYC).", "r²SCAN single point (50 atoms, 96 k-points): 21 s on 16 vCPUs (AMD EPYC).", "r²SCAN single point with band energies, 2 runs (50 atoms, 20 k-points): 8 s (bands at 5 k-points) and 28 s (bands at 80 k-points) on 16 vCPUs (AMD EPYC).", "r²SCAN+SOC single point with band energies (50 atoms, 20 k-points, with a search for the band edges over many further k-points): 69 s on 16 vCPUs (AMD EPYC).", "Together these used 48 vCPU-minutes.", "Of these, the runs added for a study of the band edges with spin–orbit coupling (methods run: r²SCAN, r²SCAN+SOC) used 35 vCPU-minutes.", "A calculation may also rest on runs that weren't added for it."]}}